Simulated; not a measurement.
{"formula": "Ca3SiO5", "space_group": "R3m", "property": "lattice thermal conductivity", "of": {"temperature_K": 300}, "method": {"name": "harmonic phonons by finite displacements in r²SCAN", "program": "Our DFT code for the forces and phonopy 4.13 for the interpolation, with our own scripts for the force constants and sums", "known_error": "In our tests of r²SCAN, 11 of 136 crystals with a measured structure had an imaginary mode, and in 7 crystals whose lowest mode was at 20i to 73i cm⁻¹, VASP's lay within 9 cm⁻¹ of it."}, "notes": ["Wavevectors q are in the reciprocal axes of the conventional cell.", "The remaining notes are on the crystal's structure and ground state.", "The gap in r²SCAN is typically 20 to 30% too narrow, by our tests."], "caution": "Some of these results are doubtful; see the notes after them.", "values": {"conductivity_W_per_m_K": null}, "structure": {"cell": {"a": 7.028, "c": 25.459}, "sites": [["Ca", "9b", 0.158, 0.842, 0], ["Ca", "9b", 0.1745, 0.8255, 0.5463], ["Ca", "9b", 0.1749, 0.8251, 0.7792], ["Si", "3a", 0, 0, 0.2274], ["Si", "3a", 0, 0, 0.4492], ["Si", "3a", 0, 0, 0.6609], ["O", "3a", 0, 0, 0.0656], ["O", "3a", 0, 0, 0.2909], ["O", "3a", 0, 0, 0.3862], ["O", "3a", 0, 0, 0.5955], ["O", "3a", 0, 0, 0.8141], ["O", "3a", 0, 0, 0.9413], ["O", "9b", 0.1256, 0.8744, 0.6833], ["O", "9b", 0.2061, 0.7939, 0.8747], ["O", "9b", 0.2084, 0.7916, 0.1393]], "relaxed_in": "r²SCAN", "starting_structure": "a calculated one from the Materials Project"}, "ground_state": {"method": "r²SCAN", "program": "our DFT code", "energy_above_hull_meV_per_atom": 60, "magnetic_order": "none"}, "notes_on_the_results": {"notes": ["No conductivity was calculated, since the Boltzmann equation needs every phonon to be real.", "There are imaginary modes at 2 of the 4 wavevectors that were calculated. The lowest calculated mode is 40i cm⁻¹ at q = (0, 1/2, 1). It has 78% of its kinetic energy on O and 19% on Ca. O moves furthest. So the crystal would distort at 0 K, unless zero-point motion prevents it. Heat can make such a structure stable, which harmonic phonons can't show.", "The remaining notes are on the crystal's structure and ground state.", "Another structure of this formula, one from the Materials Project in space group P-1, lies 44 meV per atom below the crystal."]}, "run_times": {"this_property": ["Our DFT code, r²SCAN single point (27 atoms, 32 k-points): 20 s on 4 vCPUs (AMD EPYC).", "Our DFT code, r²SCAN single point, 159 runs: from 8 s (27 atoms, 32 k-points) to 31 s (54 atoms, 16 k-points) on 16 vCPUs (AMD EPYC), summing to 46 min.", "Our DFT code, r²SCAN DFPT permittivity and Born charges with their ground state (27 atoms, 36 k-points, further k-points of its own for the field's response): 22 s on 16 vCPUs (AMD EPYC).", "phonopy, phonon spectrum and thermal properties from given force constants (27 atoms): 8 s on 4 vCPUs (AMD EPYC).", "phonopy, phonon density of states from given force constants (27 atoms): 4 s on 4 vCPUs (AMD EPYC).", "Together these used 12 vCPU-hours."]}}